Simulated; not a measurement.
{"formula": "MnAu2", "space_group": "Cmcm", "property": "Mössbauer parameters", "of": {"nucleus": "197Au"}, "method": {"name": "r²SCAN", "program": "dft", "known_error": "Those of linear gold(I) were 11 to 38% too small, and those of square-planar gold(III) up to 1.9 mm/s off, most of all where the measured one is near zero. These runs use the DFT code's usual PAW data, as the ground state did."}, "notes": ["The hyperfine field rests on the calculated magnetic order, leaves out its orbital and dipolar parts, which can be as large, and isn't given as a value. It has hardly been tested at this nucleus, and may be several times off.", "Spin–orbit coupling is left out, which can move the gradients at and beside Au. In our tests it moved some heavy elements' by next to nothing, and Bi's in Bi₂Se₃ by over half.", "The gradients are those of the magnetic state, whose order, uneven filling of the orbitals or slight distortion can give a site a gradient or an asymmetry that the structure's symmetry forbids.", "Where the asymmetry is near 1, the signs and Vzz's axis say little.", "The remaining notes are on the crystal's structure and ground state.", "r²SCAN can give a metal moments that are too large, or that the real one lacks, and can choose the wrong order.", "r²SCAN's large moments on Mn made several metals' volumes over 5% too large in our tests."], "caution": "The crystal's structure or ground state is in some doubt; see the notes after the results.", "structure": {"cell": {"a": 3.779, "b": 12.624, "c": 4.233}, "sites": [["Mn", "4c", 0, 0.0893, 0.25], ["Au", "4c", 0, 0.4253, 0.25], ["Au", "4c", 0, 0.752, 0.25]], "relaxed_in": "r²SCAN", "starting_structure": "a calculated one from the Alexandria database"}, "values": {"sites": {"Au1": {"isomer_shift_mm_per_s": null, "quadrupole_splitting_mm_per_s": 1.02, "Vzz_1e21_V_per_m2": 8.57, "asymmetry": 0.87, "Vzz_axis": "along a", "contact_hyperfine_field_T": null}, "Au2": {"isomer_shift_mm_per_s": null, "quadrupole_splitting_mm_per_s": 0.48, "Vzz_1e21_V_per_m2": 4.23, "asymmetry": 0.66, "Vzz_axis": "at 44° to its shortest bond (to Mn)", "contact_hyperfine_field_T": null}}}, "ground_state": {"method": "r²SCAN", "program": "dft", "energy_above_hull_meV_per_atom": 31, "magnetic_order": "antiferromagnetic"}, "notes_on_the_results": {"notes": ["The parameters are for atoms at rest. Velocities are for the γ ray of 77.3 keV. The splitting has the sign of eQVzz, for the ground level's tabulated quadrupole moment Q of +547 mb (Stone, IAEA, INDC(NDS)-0833, 2021). A site's number counts its element's sites in the structure's order.", "At Au1 the isomer shift comes out as +2.34 mm/s.", "At Au1 the calculation gives a contact hyperfine field of size 30.1 T.", "At Au2 the isomer shift comes out as +1.43 mm/s.", "At Au2 the calculation gives a contact hyperfine field of size 53.6 T.", "By Löwdin's projections in the DFT code, Au1's d orbitals hold 9.72 electrons, and dxy + dx²−y² − (dxz + dyz)/2 − dz² is +0.01, with z along the axis of Vzz; Au2's d orbitals hold 9.74 electrons, and dxy + dx²−y² − (dxz + dyz)/2 − dz² is 0.00, with z along the axis of Vzz. These counts move charge from anions to cations, so they compare only between sites with like neighbours, and to about 0.03 electron. A positive imbalance makes Vzz more positive, but uneven p orbitals, which aren't counted, often outweigh it.", "The isomer shift is against a source in Pt, from the density at the nucleus by a straight line that is fitted to the measured shifts of 12 sites. It misses those by nearly a fifth of their range, so the shift isn't given as a value.", "The remaining notes are on the crystal's structure and ground state.", "The crystal's relaxation moved far from the starting structure.", "The crystal lies 31 meV per atom above another structure of this formula, one from the Materials Project in space group I4/mmm.", "In its magnetic order, a distortion strains the crystal by up to 1.9% and shifts atoms by up to 0.01 Å, which is averaged out in the structure that is given."]}, "run_times": {"this_property": ["r²SCAN single point with electric field gradients (12 atoms, 1,080 k-points, spin-polarised): 3.6 min on 16 vCPUs (Intel Xeon).", "r²SCAN single point with electric field gradients on a coarser k-mesh as a check (12 atoms, 432 k-points, spin-polarised): 47 s on 16 vCPUs (Intel Xeon).", "r²SCAN single point (12 atoms, 432 k-points, spin-polarised): 44 s on 16 vCPUs (Intel Xeon).", "Together these used 82 vCPU-minutes."]}}